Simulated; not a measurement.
{"formula": "Zr3Cu3C", "space_group": "Fd-3m", "property": "orbital make-up of the electronic states", "method": {"name": "r²SCAN, with Löwdin's projections of the states", "program": "our DFT code", "known_error": "In our tests on 61 crystals, our DFT code and VASP agreed within 0.05 eV on a centre and 1 point on a share nine times in ten, but another choice of orbitals often changes a share by 10 to 60% of itself, and typically moves a centre by 0.1 eV, or by 0.3 for an early metal's d and 0.7 for a metal's p."}, "notes": ["Our DFT code projects the states on free atoms' orbitals, made orthogonal by Löwdin's method, and our own script averages over energy, so counts and shares are approximate.", "A shell's centre is the mean energy of the middle 80% of its filled states, over all its element's atoms, and its marks are the means around their 10% and 90% points. Its count includes its share of the bonds, so a formally empty shell has one too.", "Energies are from the Fermi level, and states are counted down to −12 eV, or −17 for Zr 4d and C 2p. A shell may have gaps between its marks, so its centre is a mean and needn't be a level. Weight in a distant band can pull a mark far out, and the centre too.", "Densities of states are of both spins, and are converged to about 5%, except beside narrow peaks and in dips. Those at the Fermi level are averaged over about 0.1 eV, so beside a steep edge they take in its tail.", "The rest of the states lies in shells that aren't named, such as most elements' outer s, or in no orbital, as between the atoms. Most metals' empty p shells aren't projected on, so their neighbours' counts and shares take in part of that weight."], "structure": {"origin_choice": 2, "cell": {"a": 11.951}, "sites": [["Zr", "48f", 0.43, 0.125, 0.125], ["Cu", "16c", 0, 0, 0], ["Cu", "32e", 0.2034, 0.2034, 0.2034], ["C", "16d", 0.5, 0.5, 0.5]], "relaxed_in": "r²SCAN", "starting_structure": "a calculated one from the Alexandria database"}, "values": {"filled_shells": {"Zr 4d": {"electrons_per_atom": 3.0, "centre_eV": -2.4, "lower_mark_eV": -5.9, "upper_mark_eV": -0.4}, "Cu 3d": {"electrons_per_atom": 9.7, "centre_eV": -3.16, "lower_mark_eV": -4.2, "upper_mark_eV": -2.2}, "C 2p": {"electrons_per_atom": 3.3, "centre_eV": -3.42, "lower_mark_eV": -4.9, "upper_mark_eV": -2.0}}, "states_at_the_fermi_level_per_eV_per_atom": 0.63, "mean_states_per_eV_per_atom_in_ranges_from_the_fermi_level": {"−1.5 to 0 eV": 0.53, "−0.3 to 0 eV": 0.59, "0 to 0.3 eV": 0.81, "0 to 1.5 eV": 0.68}, "shares_at_the_fermi_level_percent": {"Zr 4d": 64, "Cu 3d": 11, "C 2p": 3, "the rest": 22}, "states_at_the_fermi_level_per_eV_per_atom_of_its_element": {"Zr 4d": 0.94, "Cu 3d": 0.16, "C 2p": 0.13}}, "ground_state": {"method": "r²SCAN", "program": "our DFT code", "energy_above_hull_meV_per_atom": 31, "magnetic_order": "none"}, "notes_on_the_results": {"notes": ["Within 1.5 eV of the Fermi level the density of states, per eV and atom and averaged over about 0.1 eV, is highest (0.92) at −0.70 eV. It stays above half of that from −0.93 to +0.88 eV. Within 1.5 eV of the Fermi level it is lowest (0.27) at −1.30 eV."]}, "run_times": {"this_property": ["Our DFT code, r²SCAN single point with density of states (28 atoms, 5×5×5 k-mesh, 10×10×10 k-mesh for the density of states): 72 s on 16 vCPUs (Intel Xeon)."]}}